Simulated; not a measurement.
{"material": "amorphous SiO₂/largely crystalline HfO₂ with an oxide layer of 75% Ta and 25% Ga", "family": "dipole layers between amorphous silica and largely crystalline hafnia", "design": {"dopant": "Ga", "codopant": "Ta", "share": 75}, "added_cations_1e14_per_cm2": {"Ga": 1.81, "Ta": 5.44}, "method": "Learned potentials made this structure. NEP89 quenched the two films, and PET-MAD relaxed them, and then, with every mass set to 25 u, melted the middle of the stack at 5000 K, held it at 3200 K for 4.5 ps, cooled it to 1400 K in 9 ps and then to 100 K, and relaxed it. r²SCAN at 500 eV (PAW, Γ point, dipole correction) then relaxed it for up to 12 steps, towards 0.12 eV/Å. Atoms tagged 0 stayed where the potentials put them, and those tagged 2 moved as one body. The undoped stacks' and crystalline oxides' values were calculated beforehand in the DFT code, with the same PAW files. A threshold shift is the vacuum step of a blank, which is the same stack with a layer of HfO₂, less this stack's.", "check_against_measurements": "This method missed its check: for six elements, differences between mean shifts were 0.32 V off, where 0.25 was allowed and predicting no change gives 0.44. That supports a large change's direction, and not its size. The other quantities are unchecked. No measured shift was compared for Ga.", "limits": "There is no silicon channel, gate metal or fixed charge, and the layer was put at the interface by hand. The potentials have no explicit long-range electrostatics. PET-MAD's energies favour large dipoles more than r²SCAN's do, so it probably exaggerates differences between layers. The slab's free faces can set its gap. The melt's height is fixed by an assumed volume for each oxide, which the added thickness mostly repeats.", "note": "This is one small glass. Its step scatters from glass to glass by 0.6 to 1.2 V, depending on the layer, so only the mean of many is a prediction. A state's shares are as the DFT code divides it among the atoms, and another division would give other shares.", "zero_of_the_shifts": "The blank only adds HfO₂ to HfO₂, which should shift nothing, yet its vacuum step lies 0.26 ± 0.05 V from that of the stack with no layer, for an unknown cause. So the zero of these shifts is unsure by about that much, and those from the blank were mostly more negative than the measured ones. This layer's mean shift is negative from the blank and positive from the stack with no layer, so the calculation doesn't show which way it moves a threshold.", "threshold_shift_of_all_cells_V": {"mean": -0.124, "standard_error": 0.075, "cells": 127, "mean_from_the_stack_with_no_layer": 0.145}, "r2SCAN": {"vacuum_step_hafnia_less_silica_eV": -1.972, "slab_gap_eV": 3.743, "highest_filled_state_shares": {"O": 0.95, "Si": 0.02, "Hf": 0.01, "Ta": 0.0, "Ga": 0.02}, "lowest_empty_state_shares": {"O": 0.38, "Si": 0.0, "Hf": 0.14, "Ta": 0.48, "Ga": 0.0}, "threshold_shift_V": 0.111, "largest_force_left_eV_per_angstrom": 0.084, "dopants": {"Ga": {"effective_coordination_number": 3.85, "oxygen_bond_angstrom": 1.858, "share_of_its_oxygens_on_Si": 0.57, "share_of_its_oxygens_on_Hf": 0.57}, "Ta": {"effective_coordination_number": 5.0, "oxygen_bond_angstrom": 1.939, "share_of_its_oxygens_on_Si": 0.07, "share_of_its_oxygens_on_Hf": 0.93}}, "Si_O_Si_bridges": 44, "oxygens_on_one_Si": 8, "O_O_bonds": 0}, "structure_from_the_learned_potentials": {"cell_angstrom": [10.5, 10.5, 29.0], "elements": "O O O O Si O Si O O O O O Si O O Si Si Si O Si Si O O O Si O Si O O Si O O O Si O O O O O Si Si O O Si O O O O O Si Si O O O O O O Si Si O Si O O O Si Si O O Si O O Si O Hf Hf O O O O O O O O O O O O Hf O O Hf Hf O O O Hf Hf O O Hf O Hf Hf O Hf Hf Hf Hf O O Hf O Hf O O O O O O O O O O Hf O O O O Hf Hf Hf Hf O O O O Hf O Hf O O Hf O O Ta O O O O O O O O Ta Ta O Ta O O O Ga O Ta O O Ga O Ta O O", "tags": "01001111001000010100011011110001001000001110110010001011111100011010110121211222221112211222122211121112112111222212111121112122211212222221211111111111111111111111111111", "positions_angstrom": [[7.958, 3.794, 7.434], [6.229, 8.394, 9.779], [5.118, 6.359, 5.134], [9.864, 5.05, 5.884], [2.922, 9.585, 9.391], [0.958, 3.437, 9.851], [4.044, 2.988, 10.432], [6.546, 0.978, 12.353], [9.252, 0.925, 7.586], [0.346, 1.408, 5.453], [5.185, 1.821, 10.248], [6.62, 9.999, 7.448], [1.799, 3.466, 8.397], [5.679, 4.941, 7.223], [5.818, 0.955, 5.275], [1.422, 8.155, 11.31], [1.825, 1.175, 6.13], [7.021, 7.48, 10.917], [1.164, 7.209, 6.341], [4.845, 2.131, 5.826], [5.746, 4.946, 5.59], [6.337, 4.152, 9.375], [7.289, 3.123, 11.304], [1.703, 10.051, 6.136], [1.333, 3.048, 11.421], [6.57, 5.948, 11.308], [5.895, 8.074, 13.536], [6.855, 5.803, 18.624], [5.318, 7.782, 7.464], [0.31, 5.913, 6.915], [3.46, 8.271, 5.789], [2.872, 2.551, 11.44], [8.858, 8.914, 8.615], [5.643, 9.071, 8.397], [2.873, 8.509, 10.605], [2.117, 8.838, 8.214], [7.311, 4.863, 5.126], [4.976, 3.59, 5.074], [1.847, 2.175, 7.418], [2.095, 8.552, 6.616], [9.563, 7.566, 9.228], [0.838, 9.579, 11.862], [7.566, 0.758, 9.765], [9.296, 1.217, 5.956], [5.523, 9.448, 14.375], [3.35, 3.506, 9.027], [4.357, 10.012, 8.715], [9.771, 6.56, 7.941], [8.473, 7.104, 10.312], [6.4, 3.652, 7.907], [5.002, 7.804, 5.864], [8.697, 2.614, 5.38], [0.437, 7.652, 10.102], [8.28, 0.032, 5.407], [10.044, 0.241, 9.909], [9.037, 6.0, 13.856], [4.613, 7.604, 12.671], [8.827, 0.056, 8.907], [6.703, 1.628, 10.859], [1.623, 7.182, 12.568], [6.719, 10.214, 5.811], [3.318, 1.574, 5.552], [5.481, 2.404, 7.336], [0.51, 1.702, 11.773], [0.767, 0.37, 10.901], [8.514, 4.124, 5.938], [2.116, 0.389, 9.94], [6.064, 8.851, 5.186], [6.326, 4.418, 10.944], [7.019, 8.289, 12.331], [1.253, 4.799, 7.648], [1.759, 4.33, 14.16], [6.22, 2.336, 22.102], [0.825, 4.047, 18.723], [7.685, 2.334, 23.495], [4.55, 1.986, 14.602], [7.485, 0.575, 19.905], [0.967, 5.837, 22.105], [0.967, 9.341, 22.102], [0.97, 2.34, 22.112], [8.943, 9.35, 21.904], [3.731, 7.59, 23.861], [1.066, 7.408, 16.712], [2.318, 0.612, 20.052], [4.892, 4.274, 19.996], [6.537, 4.082, 23.924], [3.694, 9.351, 21.906], [8.794, 2.139, 19.823], [2.139, 2.508, 18.076], [3.729, 4.088, 23.872], [5.107, 7.585, 22.396], [7.69, 5.834, 23.494], [4.89, 7.405, 20.33], [1.292, 7.589, 23.914], [8.945, 2.338, 21.913], [5.101, 0.587, 22.394], [6.015, 7.658, 18.692], [2.314, 4.08, 20.134], [10.261, 8.644, 14.944], [10.351, 0.59, 22.397], [9.996, 0.545, 20.252], [8.705, 9.404, 19.712], [5.866, 0.456, 18.423], [6.542, 7.585, 23.92], [3.521, 5.855, 19.78], [0.736, 9.64, 16.387], [7.69, 9.338, 23.491], [3.375, 2.349, 19.761], [1.996, 5.774, 18.304], [7.102, 9.32, 18.151], [2.439, 5.837, 23.491], [6.217, 9.336, 22.106], [2.438, 2.338, 23.499], [8.977, 4.089, 23.868], [9.83, 2.729, 18.117], [1.286, 0.587, 23.923], [6.704, 3.683, 13.9], [10.103, 3.979, 20.325], [8.655, 6.445, 16.327], [10.092, 0.775, 16.262], [8.976, 0.586, 23.869], [3.6, 4.216, 16.579], [2.292, 7.629, 20.079], [8.56, 5.815, 19.843], [6.534, 0.587, 23.92], [10.08, 5.82, 18.525], [3.728, 0.59, 23.868], [1.289, 4.091, 23.926], [10.354, 7.59, 22.392], [7.464, 5.275, 14.999], [2.971, 6.078, 16.413], [10.353, 4.086, 22.4], [7.425, 1.315, 15.368], [8.944, 5.84, 21.908], [8.982, 7.591, 23.861], [3.697, 5.835, 21.908], [2.438, 9.342, 23.489], [3.694, 2.342, 21.914], [5.102, 4.083, 22.399], [0.936, 5.338, 15.224], [6.218, 5.833, 22.109], [3.286, 2.27, 16.238], [4.771, 0.611, 20.195], [3.42, 7.785, 15.302], [10.042, 6.782, 15.188], [1.906, 9.207, 18.3], [10.122, 7.633, 20.28], [1.159, 4.13, 12.64], [1.937, 2.916, 14.909], [3.111, 5.303, 14.207], [7.61, 3.888, 19.824], [4.861, 2.442, 18.301], [4.706, 0.479, 16.73], [6.272, 1.906, 14.014], [6.249, 3.888, 18.396], [6.505, 4.322, 16.631], [3.158, 9.485, 19.833], [4.363, 6.537, 17.92], [9.947, 8.904, 18.114], [7.623, 7.656, 20.031], [3.179, 7.018, 13.495], [4.778, 4.139, 11.332], [8.819, 2.125, 16.474], [9.011, 3.633, 15.533], [7.372, 2.142, 17.958], [4.077, 9.648, 15.521], [2.399, 0.004, 15.685], [0.79, 7.544, 18.699], [6.356, 6.85, 14.54], [4.575, 9.244, 18.588]]}, "structure_after_r2SCAN": {"cell_angstrom": [10.5, 10.5, 29.0], "elements": "O O O O Si O Si O O O O O Si O O Si Si Si O Si Si O O O Si O Si O O Si O O O Si O O O O O Si Si O O Si O O O O O Si Si O O O O O O Si Si O Si O O O Si Si O O Si O O Si O Hf Hf O O O O O O O O O O O O Hf O O Hf Hf O O O Hf Hf O O Hf O Hf Hf O Hf Hf Hf Hf O O Hf O Hf O O O O O O O O O O Hf O O O O Hf Hf Hf Hf O O O O Hf O Hf O O Hf O O Ta O O O O O O O O Ta Ta O Ta O O O Ga O Ta O O Ga O Ta O O", "tags": "01001111001000010100011011110001001000001110110010001011111100011010110121211222221112211222122211121112112111222212111121112122211212222221211111111111111111111111111111", "positions_angstrom": [[7.958, 3.794, 7.434], [6.224, 8.362, 9.772], [5.118, 6.359, 5.134], [9.864, 5.05, 5.884], [2.931, 9.555, 9.395], [0.901, 3.334, 9.786], [4.023, 2.991, 10.399], [6.45, 0.777, 12.171], [9.252, 0.925, 7.586], [0.346, 1.408, 5.453], [5.132, 1.808, 10.164], [6.62, 9.999, 7.448], [1.799, 3.466, 8.397], [5.679, 4.941, 7.223], [5.818, 0.955, 5.275], [1.428, 8.081, 11.268], [1.825, 1.175, 6.13], [7.02, 7.401, 10.87], [1.164, 7.209, 6.341], [4.845, 2.131, 5.826], [5.746, 4.946, 5.59], [6.315, 4.122, 9.375], [7.273, 3.0, 11.243], [1.703, 10.051, 6.136], [1.284, 2.953, 11.335], [6.626, 5.855, 11.292], [5.875, 7.844, 13.432], [6.777, 5.473, 18.334], [5.318, 7.782, 7.464], [0.31, 5.913, 6.915], [3.46, 8.271, 5.789], [2.843, 2.532, 11.382], [8.858, 8.914, 8.615], [5.643, 9.071, 8.397], [2.887, 8.452, 10.59], [2.117, 8.838, 8.214], [7.311, 4.863, 5.126], [4.976, 3.59, 5.074], [1.847, 2.175, 7.418], [2.095, 8.552, 6.616], [9.556, 7.559, 9.208], [0.842, 9.486, 11.859], [7.526, 0.718, 9.667], [9.296, 1.217, 5.956], [5.45, 9.178, 14.282], [3.331, 3.566, 9.026], [4.357, 10.012, 8.715], [9.771, 6.56, 7.941], [8.472, 7.058, 10.269], [6.4, 3.652, 7.907], [5.002, 7.804, 5.864], [8.697, 2.614, 5.38], [0.436, 7.628, 10.061], [8.28, 0.032, 5.407], [10.002, 0.212, 9.943], [9.011, 5.698, 13.584], [4.632, 7.352, 12.519], [8.828, 0.043, 8.886], [6.646, 1.548, 10.747], [1.605, 7.046, 12.483], [6.719, 10.214, 5.811], [3.318, 1.574, 5.552], [5.481, 2.404, 7.336], [0.52, 1.61, 11.786], [0.75, 0.282, 10.908], [8.514, 4.124, 5.938], [2.097, 0.332, 9.954], [6.064, 8.851, 5.186], [6.336, 4.334, 10.947], [7.026, 8.174, 12.301], [1.253, 4.799, 7.648], [1.7, 4.085, 13.984], [6.073, 1.974, 21.801], [0.717, 3.727, 18.43], [7.538, 1.972, 23.193], [4.428, 1.698, 14.341], [7.354, 0.239, 19.628], [0.82, 5.474, 21.804], [0.82, 8.979, 21.8], [0.823, 1.977, 21.81], [8.796, 8.987, 21.603], [3.584, 7.228, 23.56], [0.966, 7.146, 16.435], [2.206, 0.261, 19.782], [4.775, 3.953, 19.723], [6.39, 3.72, 23.623], [3.547, 8.988, 21.604], [8.677, 1.798, 19.518], [2.033, 2.166, 17.79], [3.582, 3.726, 23.57], [4.96, 7.222, 22.094], [7.542, 5.471, 23.192], [4.756, 7.076, 20.036], [1.145, 7.227, 23.613], [8.798, 1.975, 21.611], [4.954, 0.224, 22.093], [5.915, 7.313, 18.411], [2.192, 3.735, 19.841], [10.153, 8.377, 14.661], [10.204, 0.227, 22.095], [9.866, 0.202, 19.943], [8.574, 9.065, 19.412], [5.766, 0.115, 18.139], [6.395, 7.222, 23.619], [3.405, 5.508, 19.492], [0.598, 9.351, 16.12], [7.543, 8.976, 23.19], [3.249, 1.999, 19.469], [1.89, 5.449, 18.005], [7.005, 8.979, 17.861], [2.292, 5.474, 23.19], [6.07, 8.974, 21.804], [2.291, 1.976, 23.198], [8.83, 3.726, 23.567], [9.718, 2.437, 17.818], [1.138, 0.224, 23.622], [6.553, 3.489, 13.693], [9.983, 3.632, 20.023], [8.656, 6.152, 16.06], [9.969, 0.493, 15.96], [8.829, 0.224, 23.568], [3.575, 3.869, 16.346], [2.164, 7.289, 19.777], [8.454, 5.484, 19.544], [6.387, 0.224, 23.619], [9.982, 5.491, 18.24], [3.58, 0.227, 23.566], [1.142, 3.728, 23.624], [10.207, 7.227, 22.091], [7.458, 5.005, 14.746], [2.921, 5.736, 16.167], [10.206, 3.724, 22.099], [7.276, 1.052, 15.154], [8.797, 5.477, 21.607], [8.834, 7.228, 23.56], [3.55, 5.472, 21.607], [2.291, 8.979, 23.188], [3.547, 1.979, 21.612], [4.954, 3.721, 22.098], [0.905, 5.046, 15.088], [6.071, 5.47, 21.808], [3.175, 1.943, 15.968], [4.64, 0.221, 19.895], [3.381, 7.481, 15.134], [10.021, 6.51, 14.907], [1.81, 8.896, 18.021], [9.989, 7.288, 19.978], [1.049, 4.068, 12.494], [1.849, 2.631, 14.643], [3.071, 5.034, 14.02], [7.487, 3.549, 19.552], [4.794, 2.099, 18.09], [4.543, 0.218, 16.496], [6.16, 1.701, 13.809], [6.159, 3.55, 18.116], [6.516, 3.973, 16.368], [3.066, 9.144, 19.525], [4.294, 6.16, 17.669], [9.847, 8.606, 17.836], [7.495, 7.319, 19.758], [3.188, 6.757, 13.318], [4.782, 4.088, 11.338], [8.726, 1.859, 16.174], [8.975, 3.332, 15.19], [7.291, 1.807, 17.696], [3.95, 9.347, 15.329], [2.271, -0.31, 15.423], [0.681, 7.22, 18.408], [6.335, 6.598, 14.405], [4.476, 8.892, 18.255]]}, "run_times": ["melt and quench of 2 cells with the learned potential PET-MAD, 64 runs (170 atoms): 2,412 to 5,219 s each on 4 vCPUs (AMD EPYC, Intel Xeon).", "r²SCAN relaxation, 128 runs (170 atoms): 120 to 754 s each on 16 vCPUs (AMD EPYC, Intel Xeon).", "HSE06 single point, 4 runs (170 atoms): 473 to 785 s each on 16 vCPUs (AMD EPYC, Intel Xeon)."]}